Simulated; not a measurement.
{"formula": "Mn4GaAl", "space_group": "P-1", "property": "vacancy", "of": {"defect": "Mn vacancy", "site": ["Mn", "2i", 0.1708, 0.8394, 0.5019], "charge": 0}, "method": {"name": "r²SCAN supercell, relaxed in a fixed cell", "program": "dft", "known_error": "In 25 pure metals the vacancy's energy was 0.3 eV from the measured one on average and up to 1.1 eV off; no alloy or metallic compound was checked, and of magnetic compounds only two oxides, whose O vacancies were 0.3 and 0.9 eV too high."}, "notes": ["It is in an antiferromagnetic supercell of 60 atoms that repeats every 9.5 Å.", "In the compound the chemical potential of Mn is at most its element's, and wherever it is lower, the vacancy costs less by as much.", "An element's sites are numbered in the order in which the structure lists them.", "The remaining notes are on the crystal's structure and ground state.", "r²SCAN can give a metal moments that are too large, or that the real one lacks, and can choose the wrong order.", "r²SCAN's large moments on Mn made several metals' volumes over 5% too large in our tests."], "values": {"formation_energy_with_its_atom_put_in_its_element_eV": 1.3, "the_same_with_no_atom_moved_eV": 1.47, "element_as": "antiferromagnetic δ-Mn (space group Im-3m, lower in r²SCAN than its usual form)", "change_of_net_moment_muB": 4.0}, "structure": {"cell": {"a": 4.478, "b": 4.829, "c": 4.834, "alpha": 95.97, "beta": 105.21, "gamma": 117.47}, "sites": [["Mn", "2i", 0.1708, 0.8394, 0.5019], ["Mn", "2i", 0.3268, 0.6617, 0.9913], ["Ga", "1a", 0, 0, 0], ["Al", "1h", 0.5, 0.5, 0.5]], "relaxed_in": "r²SCAN", "starting_structure": "a calculated one from the Alexandria database"}, "ground_state": {"method": "r²SCAN", "program": "dft", "energy_above_hull_meV_per_atom": 33, "magnetic_order": "antiferromagnetic"}, "notes_on_the_results": {"notes": ["Of the sites that DFT relaxed, the cheapest is Mn1.", "Relaxing moves the nearest atoms: 7 Mn by between 0.13 Å inwards and 0.09 Å outwards; 2 Ga by between 0.14 Å inwards and 0.04 Å outwards; 3 Al by between 0.14 Å inwards and 0.04 Å outwards.", "A learned potential (PET-OMat) finds the crystal itself ready to distort, which may be its own error, so DFT started from the undistorted crystal. Other minima weren't looked for, and one may be lower. Also relaxed: Mn2, at the same energy (its largest move is Mn's 0.15 Å).", "The remaining notes are on the crystal's structure and ground state.", "The crystal's relaxation began in space group Cmmm with 6 atoms in the primitive cell, and didn't keep that symmetry."]}, "run_times": {"this_property": ["The learned potential PET-OMat, relaxations of a supercell with a vacancy (59 atoms, 2 defect positions): 59 s on 16 vCPUs (AMD EPYC).", "r²SCAN relaxation in a fixed cell, 3 runs (3×3×3 k-mesh, spin-polarised): from 2.2 min (60 atoms, 4 steps) to 3.8 min (59 atoms, 5 steps) on 16 vCPUs (AMD EPYC), summing to 8.9 min.", "r²SCAN single point, 5 runs (spin-polarised): from 10 s (12 atoms, 135 k-points) to 8.7 min (59 atoms, 180 k-points) on 16 vCPUs (AMD EPYC), summing to 20 min.", "Together these used 7.8 vCPU-hours.", "Its runs, timed or not, include those on the perfect crystal, but not any shared ones behind its element's energy."]}}